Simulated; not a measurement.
{"formula": "Zr3MnRh2", "space_group": "P4/mmm", "property": "magnetic ground state among collinear orders", "method": {"name": "r²SCAN", "program": "dft", "known_error": "On metals of V to Ni other than oxides and halides in our tests, it told rightly whether a magnet has a net moment or is an antiferromagnet in 82 of 96, made strong magnets' net moments 14% too large on average, and gave moments to 13 of 22 that have no magnetic order. Its competing phases and elements may have used any of our builds. Put on one zero, their energies agreed within 0.13 meV per atom in nine of ten, but about one magnetic run in fifty ended in another state."}, "notes": ["The moments are spins alone, and a site's is that within a sphere whose radius is about 0.4 of its atom's shortest bond.", "A label such as Zr2 counts that element's sites, in the structure's order.", "Plain r²SCAN's moments in the antiferromagnetic metals that we tested were about right where the measured ones are large, but 1 to 2 μB too high where those are about 2 μB or less. Plain r²SCAN also gives moments, small or large, to many metals that have no magnetic order."], "caution": "Some of these results are doubtful; see the notes after them.", "structure": {"cell": {"a": 3.269, "c": 10.107}, "sites": [["Zr", "1a", 0, 0, 0], ["Zr", "2g", 0, 0, 0.3269], ["Mn", "1d", 0.5, 0.5, 0.5], ["Rh", "2h", 0.5, 0.5, 0.1566]], "relaxed_in": "r²SCAN", "starting_structure": "a calculated one from the Alexandria database"}, "values": {"magnetic_order": "antiferromagnetic", "kind_of_order_is_decided_in_this_method": true, "net_moment_μB_per_formula_unit": 0.0, "site_moments_μB": {"Zr2": [0.42, -0.42], "Mn": [3.51, -3.51], "Rh": [0.05, -0.05]}, "list_of_orders": [{"order": "the ground state's order (spins opposed in none of the Mn–Mn pairs at 3.27 Å, none at 4.62 Å and all at 10.05 Å)", "energy_meV_per_magnetic_atom": -14.7}, {"order": "spins opposed in none of the Mn–Mn pairs at 3.27 Å, none at 4.62 Å and half at 10.05 Å", "energy_meV_per_magnetic_atom": -3.2}, {"order": "parallel spins", "energy_meV_per_magnetic_atom": 0}, {"order": "spins opposed in half of the Mn–Mn pairs at 3.27 Å, all at 4.62 Å and none at 10.05 Å", "energy_meV_per_magnetic_atom": 281}, {"order": "spins opposed in all of the Mn–Mn pairs at 3.27 Å, none at 4.62 Å and all at 10.05 Å", "energy_meV_per_magnetic_atom": 454}]}, "ground_state": {"method": "r²SCAN", "program": "dft", "energy_above_hull_meV_per_atom": 59}, "notes_on_the_results": {"notes": ["By their coarse meshes of k-points, the list's energies can be several meV off.", "Spins are parallel out to 9.81 Å, and opposed in all of the Mn–Mn pairs at 10.11 Å and in none at 10.34 Å. The spins form alternating (001) layers, 10.1 Å apart.", "This is the lowest state found from nine collinear starts. The list's distances and energies, per Mn, are from rougher runs with fewer k-points, on the structure relaxed from parallel spins. With the two compared states relaxed and with the full k-points, this state lies 18.6 meV per Mn below parallel spins. The list leaves out further states, from +283 up."]}}